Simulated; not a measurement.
{"formula": "C15H13BrN2", "space_group": "P-1", "property": "Bader charges", "method": {"name": "r²SCAN+rVV10, with Bader's analysis of the density", "program": "our DFT code", "known_error": "In our tests on over 100 crystals, our DFT code's and VASP's mean charges of an element differed by 0.01 e in the median, and by about 0.3 e at most, in perchlorates, where our DFT code's match a calculation with all the electrons."}, "notes": ["Sites are numbered by element in the order of the structure's list, and are given only where an element's atoms differ by 0.05 e or more.", "A Bader charge is not an oxidation state: in a salt it's usually smaller, and in an alloy it also counts how the atoms share the space.", "Our own script averages the atoms' charges, and gives any maximum of the density on a bond between two like atoms of a non-metal or metalloid to those atoms.", "The remaining notes are on the crystal's structure and ground state.", "In a crystal of molecules, the gap in r²SCAN+rVV10 was typically 35 to 45% narrower than by G₀W₀ in our tests."], "structure": {"cell": {"a": 8.887, "b": 9.065, "c": 9.06, "alpha": 72.43, "beta": 77.03, "gamma": 60.71}, "sites": [["C", "2i", -0.0003, 0.3431, 0.3643], ["C", "2i", 0.0672, 0.8607, 0.1757], ["C", "2i", 0.1009, 0.9299, 0.2747], ["C", "2i", 0.1874, 0.2172, 0.3271], ["C", "2i", 0.1871, 0.6973, 0.1522], ["C", "2i", 0.2522, 0.8357, 0.351], ["C", "2i", 0.2853, 0.8965, 0.4667], ["C", "2i", 0.288, 0.2001, 0.6418], ["C", "2i", 0.2956, 0.0669, 0.5898], ["C", "2i", 0.3283, 0.1595, 0.7932], ["C", "2i", 0.3505, 0.8958, 0.6808], ["C", "2i", 0.3379, 0.6, 0.2274], ["C", "2i", 0.376, -0.0084, 0.8876], ["C", "2i", 0.3908, 0.8578, 0.8323], ["C", "2i", 0.3693, 0.6698, 0.3269], ["H", "2i", 0.0518, 0.0671, 0.8805], ["H", "2i", 0.0358, 0.5359, 0.7242], ["H", "2i", -0.0173, 0.3723, 0.4772], ["H", "2i", 0.0044, 0.056, 0.2952], ["H", "2i", 0.0898, 0.7081, 0.6323], ["H", "2i", 0.2044, 0.1738, 0.2219], ["H", "2i", 0.251, 0.3296, 0.5691], ["H", "2i", 0.2709, 0.2798, 0.3069], ["H", "2i", 0.3211, 0.2598, 0.8402], ["H", "2i", 0.3998, -0.0342, 1.007], ["H", "2i", 0.4283, 0.7292, 0.9066], ["H", "2i", 0.4313, 0.4721, 0.2102], ["H", "2i", 0.4866, 0.5945, 0.386], ["N", "2i", 0.2531, 0.0645, 0.4537], ["N", "2i", 0.3456, 0.7919, 0.6003], ["Br", "2i", 0.1469, 0.6075, 0.0079]], "relaxed_in": "r²SCAN+rVV10", "starting_structure": "a measured one from the Crystallography Open Database"}, "values": {"mean_charges_e": {"C": 0.13, "H": 0.06, "N": -1.28, "Br": -0.1}, "charges_of_unlike_sites_e": {"C1": -0.03, "C2": 0.02, "C3": -0.03, "C4": 0.37, "C5": -0.13, "C6": 0.0, "C7": 1.05, "C8": -0.01, "C9": 0.38, "C10": -0.04, "C11": 0.45, "C12": 0.0, "C13": -0.05, "C14": -0.04, "C15": -0.01, "H1": 0.1, "H2": 0.03, "H3": 0.01, "H4": 0.07, "H5": 0.04, "H6": 0.05, "H7": 0.06, "H8": 0.05, "H9": 0.04, "H10": 0.05, "H11": 0.05, "H12": 0.09, "H13": 0.09, "N1": -1.31, "N2": -1.24}, "mean_basin_volumes_Å3": {"C": 10.0, "H": 6.5, "N": 13.7, "Br": 37.7}}, "ground_state": {"method": "r²SCAN+rVV10", "program": "our DFT code", "energy_above_hull_meV_per_atom": 206, "magnetic_order": "none"}, "notes_on_the_results": {"notes": ["The remaining notes are on the crystal's structure and ground state.", "Its volume ends 7% smaller than in the measured structure from which it began. The calculation leaves out thermal and zero-point expansion."]}, "run_times": {"this_property": ["Our DFT code, r²SCAN+rVV10 single point with Bader charges (62 atoms, 64 k-points): 38 s on 16 vCPUs (Intel Xeon)."]}}